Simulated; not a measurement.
{"formula": "Ba3Y2O5Br2", "space_group": "I4/mmm", "property": "effective masses", "method": {"name": "r²SCAN without spin–orbit coupling or phonons, as the bare bands' conductivity masses, averaged over each edge's carriers at 300 K", "program": "The DFT code and BoltzTraP2 26.3.1", "known_error": "In our tests against HSE06 with spin–orbit coupling, r²SCAN's mean masses were 8% off for the electrons of 12 semiconductors and 13% off for the holes of nine, which were mostly too light."}, "notes": ["A carrier's mass is the harmonic mean over directions.", "The distance to the next band is the least at one k-point, among the states within 0.1 eV of the edge.", "Coordinates of k are in the reciprocal axes of the conventional cell.", "The remaining notes are on the crystal's structure and ground state.", "The gap in r²SCAN is typically 20 to 30% too narrow, by our tests."], "structure": {"cell": {"a": 4.443, "c": 25.82}, "sites": [["Ba", "2a", 0, 0, 0], ["Ba", "4e", 0, 0, 0.1554], ["Y", "4e", 0, 0, 0.4177], ["O", "2b", 0, 0, 0.5], ["O", "8g", 0, 0.5, 0.0928], ["Br", "4e", 0, 0, 0.2953]], "relaxed_in": "r²SCAN", "starting_structure": "a calculated one from the Open Quantum Materials Database"}, "values": {"electron_mass_mₑ": 0.64, "electron_masses_by_direction_mₑ": {"in the ab plane": 0.51, "along c": 1.2}, "electron_density_of_states_mass_mₑ": 0.65, "effective_density_of_conduction_states_at_300_K_per_cm3": 1.3e+19, "conduction_bottom_at": "zone-boundary point k = (0, 0, 1)", "distance_to_the_next_conduction_band_eV": 0.24, "hole_mass_mₑ": 1.7, "hole_masses_by_direction_mₑ": {"in the ab plane": 1.1, "along c": 34}, "hole_density_of_states_mass_mₑ": 4.1, "effective_density_of_valence_states_at_300_K_per_cm3": 2.1e+20, "valence_top_at": "Γ", "distance_to_the_next_valence_band_eV": 0.0}, "ground_state": {"method": "r²SCAN", "program": "dft", "energy_above_hull_meV_per_atom": 10, "magnetic_order": "none"}, "notes_on_the_results": {"notes": ["Two bands meet at the valence top, to within 5 meV."]}, "run_times": {"this_property": ["r²SCAN single point with band energies, 2 runs (12 atoms, 49 k-points): 16 s (bands at 30 k-points) and 18 s (bands at 36 k-points) on 4 vCPUs (Intel Xeon).", "r²SCAN single point with band energies, 4 runs (12 atoms, 49 k-points): from 11 s (bands at 137 k-points) to 20 s (bands at 320 k-points) on 16 vCPUs (Intel Xeon), summing to 59 s.", "BoltzTraP2, band interpolation and Boltzmann transport (12 atoms, 6 bands, 278 irreducible k-points): 6 s on 4 vCPUs (AMD EPYC).", "Together these used 18 vCPU-minutes."]}}